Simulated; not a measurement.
{"formula": "Ca2MgWO6", "space_group": "C2/m", "property": "elastic stiffness", "method": {"name": "r²SCAN, from the stresses under strains of about 1% with the atoms relaxed, at 0 K", "program": "dft", "known_error": "In our tests of r²SCAN on semiconductors and insulators without moments, the bulk modulus was typically 6% from the measured one (167 crystals), and the shear modulus 4%, mostly too high (57)."}, "notes": ["The constants are the independent ones, in Voigt's notation, with x along a and y in the plane of a and b.", "The first three moduli are a polycrystal's, as Hill's means of Reuss's and Voigt's bounds, and they give the sound speeds and the Debye temperature. The hydrostatic bulk modulus is a single crystal's, in the limit of zero pressure. The minimum conductivity is Cahill's estimate of what vibrations alone would carry in the same solid fully disordered, at high temperature, and isn't the crystal's.", "An elastically stable crystal can still have unstable vibrations.", "The values leave out spin–orbit coupling.", "The remaining notes are on the crystal's structure and ground state.", "In a wide-gap oxide of Ti, V, Nb, Ta, Mo or W, the gap in r²SCAN is typically 0 to 15% below the measured edge of absorption, by our tests."], "structure": {"cell": {"a": 9.448, "b": 5.486, "c": 5.484, "beta": 125.19}, "sites": [["Ca", "4i", 0.2497, 0, 0.733], ["Mg", "2a", 0, 0, 0], ["W", "2d", 0, 0.5, 0.5], ["O", "4i", 0.2617, 0, 0.1664], ["O", "8j", 0.052, 0.2562, 0.312]], "relaxed_in": "r²SCAN", "starting_structure": "a calculated one from the Alexandria database"}, "values": {"bulk_modulus_GPa": 149, "shear_modulus_GPa": 82.7, "young_modulus_GPa": 209, "poisson_ratio": 0.27, "elastically_stable": true, "elastic_constants_GPa": {"C11": 271, "C12": 77.5, "C13": 103, "C22": 267, "C23": 89.0, "C33": 276, "C44": 78.3, "C55": 86.3, "C66": 70.9, "C15": -12.9, "C25": -7.9, "C35": -22.7, "C46": 3.4}, "density_g_per_cm3": 5.49, "hydrostatic_bulk_modulus_GPa": 148, "bulk_modulus_bounds_GPa": [148, 150], "shear_modulus_bounds_GPa": [81.9, 83.4], "universal_anisotropy_index": 0.11, "bulk_over_shear_modulus": 1.8, "young_moduli_along_x_y_z_GPa": [224, 230, 219], "linear_compressibilities_along_x_y_z_per_TPa": [2.25, 2.42, 2.09], "longitudinal_sound_speed_km_per_s": 6.87, "transverse_sound_speed_km_per_s": 3.88, "mean_sound_speed_km_per_s": 4.31, "debye_temperature_K": 567, "minimum_lattice_thermal_conductivity_W_per_m_K": 1.6}, "ground_state": {"method": "r²SCAN", "program": "dft", "energy_above_hull_meV_per_atom": 19, "magnetic_order": "none"}, "notes_on_the_results": {"notes": ["The remaining notes are on the crystal's structure and ground state.", "The crystal lies 19 meV per atom above another structure of this formula, a measured one (COD 2013468) in space group P2_1/c."]}, "run_times": {"this_property": ["r²SCAN relaxation in a fixed cell for the elastic constants, 9 runs (10 atoms, 162 k-points): from 7 s (2 steps) to 18 s (5 steps) on 16 vCPUs, summing to 1.7 min."]}}